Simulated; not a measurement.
{"formula": "Sr2Pt4Zn3Si", "space_group": "P-4m2", "property": "Bader charges", "method": {"name": "r²SCAN, with Bader's analysis of the density", "program": "our DFT code", "known_error": "In our tests on over 100 crystals, our DFT code's and VASP's mean charges of an element differed by 0.01 e in the median, and by about 0.3 e at most, in perchlorates, where our DFT code's match a calculation with all the electrons."}, "notes": ["Sites are numbered by element in the order of the structure's list, and are given only where an element's atoms differ by 0.05 e or more.", "A Bader charge is not an oxidation state: in a salt it's usually smaller, and in an alloy it also counts how the atoms share the space.", "Our own script averages the atoms' charges, and gives any maximum of the density on a bond between two like atoms of a non-metal or metalloid to those atoms.", "Electrons between the atoms, as in an electride, count as an atom's unless the density has a maximum there.", "The values leave out spin–orbit coupling."], "structure": {"cell": {"a": 4.336, "c": 10.197}, "sites": [["Sr", "2g", 0, 0.5, 0.2446], ["Pt", "1a", 0, 0, 0], ["Pt", "1b", 0.5, 0.5, 0], ["Pt", "2g", 0, 0.5, 0.6164], ["Zn", "1c", 0.5, 0.5, 0.5], ["Zn", "2g", 0, 0.5, 0.8672], ["Si", "1d", 0, 0, 0.5]], "relaxed_in": "r²SCAN", "starting_structure": "a calculated one from the Alexandria database"}, "values": {"mean_charges_e": {"Sr": 1.44, "Pt": -1.19, "Zn": 0.38, "Si": 0.75}, "charges_of_unlike_sites_e": {"Pt1": -0.87, "Pt2": -0.87, "Pt3": -1.51, "Zn1": 0.46, "Zn2": 0.33}, "mean_basin_volumes_Å3": {"Sr": 17.7, "Pt": 25.3, "Zn": 13.7, "Si": 14.2}}, "ground_state": {"method": "r²SCAN", "program": "our DFT code", "energy_above_hull_meV_per_atom": 53, "magnetic_order": "none"}, "run_times": {"this_property": ["Our DFT code, r²SCAN single point with Bader charges (10 atoms, 486 k-points): 76 s on 4 vCPUs (Intel Xeon)."]}}